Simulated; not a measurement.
{"formula": "RbCeRhS3", "space_group": "P2_1/m", "property": "orbital make-up of the electronic states", "method": {"name": "r²SCAN+rVV10, with Löwdin's projections of the states", "program": "our DFT code", "known_error": "In our tests on 61 crystals, our DFT code and VASP agreed within 0.05 eV on a centre and 1 point on a share nine times in ten, but another choice of orbitals often changes a share by 10 to 60% of itself, and typically moves a centre by 0.1 eV, or by 0.3 for an early metal's d and 0.7 for a metal's p."}, "notes": ["Our DFT code projects the states on free atoms' orbitals, made orthogonal by Löwdin's method, and our own script averages over energy, so counts and shares are approximate.", "A shell's centre is the mean energy of the middle 80% of its filled states, over all its element's atoms, and its marks are the means around their 10% and 90% points. Its count includes its share of the bonds, so a formally empty shell has one too.", "Energies are from the Fermi level, and states are counted down to −12 eV, or −17 for Rb 4p, Ce 5d and S 3p. A shell may have gaps between its marks, so its centre is a mean and needn't be a level. Weight in a distant band can pull a mark far out, and the centre too.", "Densities of states are of both spins, and are converged to about 5%, except beside narrow peaks and in dips. Those at the Fermi level are averaged over about 0.1 eV, so beside a steep edge they take in its tail.", "The empty d shell of Rb isn't projected on, though those of Ca, Sr and Ba are. So the other atoms' figures take in part of that weight, and can read up to about a fifth higher than they would beside one of those three.", "The rest of the states lies in shells that aren't named, such as most elements' outer s, or in no orbital, as between the atoms. Most metals' empty p shells aren't projected on, so their neighbours' counts and shares take in part of that weight.", "The d shell of Ce is wide enough to take in part of the neighbours' states, so its weight in the filled states and at the Fermi level can be too high.", "These states are calculated without spin–orbit coupling, which would split Ce 4f and Rb 4p.", "The remaining notes are on the crystal's structure and ground state.", "r²SCAN leaves the 4f electron of trivalent Ce at the Fermi level, which can make an insulator a metal. A partly filled 4f shell has several states in r²SCAN, and a calculation can end in one that is up to 0.1 eV per atom above the lowest."], "caution": "The crystal's structure or ground state is in some doubt; see the notes after the results.", "values": {"filled_shells": {"Rb 4p": {"electrons_per_atom": 6.0, "centre_eV": -11.29, "lower_mark_eV": -11.6, "upper_mark_eV": -11.2}, "Ce 5d": {"electrons_per_atom": 2.1, "centre_eV": null, "lower_mark_eV": null, "upper_mark_eV": -1.4}, "Ce 4f": {"electrons_per_atom": 1.1, "centre_eV": -1.13, "lower_mark_eV": -2.9, "upper_mark_eV": -0.1}, "Rh 4d": {"electrons_per_atom": 8.1, "centre_eV": -2.8, "lower_mark_eV": -5.5, "upper_mark_eV": -0.6}, "S 3p": {"electrons_per_atom": 4.6, "centre_eV": -3.36, "lower_mark_eV": -5.4, "upper_mark_eV": -1.5}}, "states_at_the_fermi_level_per_eV_per_atom": 0.47, "mean_states_per_eV_per_atom_in_ranges_from_the_fermi_level": {"−1.5 to 0 eV": 0.54, "−0.3 to 0 eV": 0.5, "0 to 0.3 eV": 0.71, "0 to 1.5 eV": 1.71}, "shares_at_the_fermi_level_percent": {"Rh 4d": 37, "Ce 4f": 34, "S 3p": 20, "Ce 5d": 4, "the rest": 4}, "states_at_the_fermi_level_per_eV_per_atom_of_its_element": {"Ce 5d": 0.12, "Ce 4f": 0.96, "Rh 4d": 1.05, "S 3p": 0.19}}, "structure": {"cell": {"a": 8.954, "b": 4.024, "c": 9.261, "beta": 107.49}, "sites": [["Rb", "2e", 0.1967, 0.25, 0.235], ["Ce", "2e", 0.6772, 0.25, 0.1607], ["Rh", "2e", 0.0842, 0.25, 0.5866], ["S", "2e", 0.1237, 0.25, 0.8556], ["S", "2e", 0.5418, 0.25, 0.8457], ["S", "2e", 0.8121, 0.25, 0.4688]], "relaxed_in": "r²SCAN+rVV10", "starting_structure": "a calculated one from the Alexandria database"}, "ground_state": {"method": "r²SCAN+rVV10", "program": "our DFT code", "energy_above_hull_meV_per_atom": 145, "magnetic_order": "antiferromagnetic"}, "notes_on_the_results": {"notes": ["Part of Ce 5d lies far down, among the s bands, which pull its lower mark down to −12.4 eV, and can pull its centre too, which comes out at −4.21 eV, so neither is given as a value.", "Within 1.5 eV of the Fermi level the density of states, per eV and atom and averaged over about 0.1 eV, is highest (2.81) at +0.50 eV. It stays above half of that from +0.28 to +1.23 eV. Within 1.5 eV of the Fermi level it is lowest (0.079) at −0.90 eV.", "The remaining notes are on the crystal's structure and ground state.", "DFT often gives a metal weak moments that the real one lacks, so this one's may not be real."]}, "run_times": {"this_property": ["Our DFT code, r²SCAN+rVV10 single point with density of states (24 atoms, 108 k-points, 512-point k-mesh for the density of states, spin-polarised): 37 min on 16 vCPUs (Intel Xeon)."]}}